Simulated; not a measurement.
{"formula": "Sr2NiO4", "space_group": "Fd-3m", "property": "shifts of the vibrations at Γ with pressure", "method": {"name": "harmonic modes at Γ, from force constants by displacements in r²SCAN+U, in cells with 2% less and more volume, with the shape and atoms relaxed, in the same magnetic order", "program": "The DFT code, with our own scripts for the modes and their slopes", "known_error": "In our only test on a metal, Sb, the slope was nearly twice the measured one, while in 14 insulators without moments, half of 62 measured slopes, all under 10 cm⁻¹ per GPa, were met within 0.4."}, "notes": ["A Grüneisen parameter is −d ln ν/d ln V, and a slope is that times the frequency over the bulk modulus, both at zero pressure and 0 K.", "A line whose frequency is imaginary or zero is given no shift.", "In our tests, two codes' Grüneisen parameters differed by up to 0.15 for lines above 170 cm⁻¹, and mostly by up to 0.4 for those from 90 to 150, and none under 90 was compared. For a line near 90 cm⁻¹ that pressure softens fast, they were −5.9 and −4.4.", "In our tests on 20 non-magnetic metals in r²SCAN, 1.5 times the k-points along each axis changed the highest line's Grüneisen parameter by 3% or less in 18, and by 10 and 14% in the other two.", "A negative frequency is an imaginary one.", "The k-points can move a metal's low modes far: in our tests a denser mesh raised one by half in one metal, and made a large imaginary one real in another.", "The remaining notes are on the crystal's structure and ground state.", "r²SCAN+U can choose the wrong magnetic order, or give one to a crystal that really has none."], "caution": "Some of these results are doubtful; see the notes after them.", "structure": {"origin_choice": 2, "cell": {"a": 9.508}, "sites": [["Sr", "16c", 0, 0, 0], ["Ni", "8b", 0.375, 0.375, 0.375], ["O", "32e", 0.2619, 0.2619, 0.2619]], "relaxed_in": "r²SCAN+U (U = 2.4 eV on Ni)", "starting_structure": "a calculated one from the Open Quantum Materials Database"}, "values": {"highest_mode_slope_cm-1_per_GPa": 8.9, "highest_mode_gruneisen_parameter": 1.59, "least_gruneisen_parameter_of_modes_from_50_cm-1": 0.75, "modes": [{"frequency_cm-1": -45, "symmetry": "T2u", "allowed_in": "neither Raman nor infrared", "gruneisen_parameter": null, "slope_cm-1_per_GPa": null, "kinetic_energy_and_motion": "Sr 88%"}, {"frequency_cm-1": 143, "symmetry": "T1u", "allowed_in": "infrared", "gruneisen_parameter": 1.5, "slope_cm-1_per_GPa": 2.1, "kinetic_energy_and_motion": "Sr 47%, Ni 37%, O 16%"}, {"frequency_cm-1": 146, "symmetry": "Eu", "allowed_in": "neither Raman nor infrared", "gruneisen_parameter": 1.0, "slope_cm-1_per_GPa": 1.4, "kinetic_energy_and_motion": "Sr 98%"}, {"frequency_cm-1": 159, "symmetry": "T2g", "allowed_in": "Raman", "gruneisen_parameter": 1.8, "slope_cm-1_per_GPa": 2.8, "kinetic_energy_and_motion": "Ni 70%, O 30%; shifts NiO₄ groups"}, {"frequency_cm-1": 172, "symmetry": "T1u", "allowed_in": "infrared", "gruneisen_parameter": 1.83, "slope_cm-1_per_GPa": 3.1, "kinetic_energy_and_motion": "Sr 84%"}, {"frequency_cm-1": 241, "symmetry": "A2u", "allowed_in": "neither Raman nor infrared", "gruneisen_parameter": 0.9, "slope_cm-1_per_GPa": 2.1, "kinetic_energy_and_motion": "Sr 100%"}, {"frequency_cm-1": 243, "symmetry": "T1g", "allowed_in": "neither Raman nor infrared", "gruneisen_parameter": 1.05, "slope_cm-1_per_GPa": 2.5, "kinetic_energy_and_motion": "O 100%; turns NiO₄ groups"}, {"frequency_cm-1": 250, "symmetry": "T2u", "allowed_in": "neither Raman nor infrared", "gruneisen_parameter": 1.41, "slope_cm-1_per_GPa": 3.4, "kinetic_energy_and_motion": "O 88%; turns NiO₄ groups"}, {"frequency_cm-1": 277, "symmetry": "Eg", "allowed_in": "Raman", "gruneisen_parameter": 1.01, "slope_cm-1_per_GPa": 2.7, "kinetic_energy_and_motion": "O 100%; bends NiO₄ groups"}, {"frequency_cm-1": 285, "symmetry": "T1u", "allowed_in": "infrared", "gruneisen_parameter": 0.93, "slope_cm-1_per_GPa": 2.6, "kinetic_energy_and_motion": "O 73%, Ni 17%; bends NiO₄ groups"}, {"frequency_cm-1": 325, "symmetry": "Eu", "allowed_in": "neither Raman nor infrared", "gruneisen_parameter": 0.75, "slope_cm-1_per_GPa": 2.4, "kinetic_energy_and_motion": "O 98%; bends NiO₄ groups"}, {"frequency_cm-1": 363, "symmetry": "T2g", "allowed_in": "Raman", "gruneisen_parameter": 0.82, "slope_cm-1_per_GPa": 2.9, "kinetic_energy_and_motion": "O 86%; bends NiO₄ groups"}, {"frequency_cm-1": 365, "symmetry": "A2u", "allowed_in": "neither Raman nor infrared", "gruneisen_parameter": 1.24, "slope_cm-1_per_GPa": 4.4, "kinetic_energy_and_motion": "O 100%; stretches Ni–O symmetrically"}, {"frequency_cm-1": 442, "symmetry": "T1u", "allowed_in": "infrared", "gruneisen_parameter": 2.62, "slope_cm-1_per_GPa": 11.3, "kinetic_energy_and_motion": "O 77%, Ni 23%; stretches Ni–O antisymmetrically"}, {"frequency_cm-1": 486, "symmetry": "T2g", "allowed_in": "Raman", "gruneisen_parameter": 2.24, "slope_cm-1_per_GPa": 10.6, "kinetic_energy_and_motion": "O 85%, Ni 15%; stretches Ni–O antisymmetrically"}, {"frequency_cm-1": 574, "symmetry": "A1g", "allowed_in": "Raman", "gruneisen_parameter": 1.59, "slope_cm-1_per_GPa": 8.9, "kinetic_energy_and_motion": "O 100%; stretches Ni–O symmetrically"}], "bulk_modulus_GPa": 103}, "ground_state": {"method": "r²SCAN+U", "program": "dft", "energy_above_hull_meV_per_atom": 444, "magnetic_order": "ferromagnetic"}, "notes_on_the_results": {"notes": ["If it's really a metal, free electrons largely hide the infrared lines.", "The lowest frequency is too near zero to tell whether the crystal would distort, since for such a vibration a real one under 49 cm⁻¹ can't be told from an imaginary one.", "Its harmonic spectrum, by frozen waves, has a mode of 54i cm⁻¹ at L, so the crystal may distort at 0 K, and all of this is for the undistorted structure. r²SCAN can invent an imaginary mode in a magnetic metal: in our test it gave a stable ferromagnet (hcp Co) a large one, in two programs.", "The remaining notes are on the crystal's structure and ground state.", "Another structure of this formula, one built by analogy with a form of Sr₂FeO₄, in space group I4/mmm, lies 411 meV per atom below the crystal.", "The Ni ions lie on a symmetry axis and, by a rough count from the net moment, may have their d level partly filled. Uniform strains that split it led to no clearly lower state, but no run started from a Jahn–Teller distortion that alternates from ion to ion. So r²SCAN+U could have missed a gap that needs such a distortion, or an order of the orbitals or charges.", "The crystal comes out as a metal with its U, which suits insulators: a U favours moments, and an order of charges or orbitals that would open a gap can be missed."]}, "run_times": {"this_property": ["r²SCAN+U relaxation in a fixed cell, 3 runs (14 atoms, 432 k-points, spin-polarised): from 10 s (1 step) to 15 s (3 steps) on 16 vCPUs (AMD EPYC), summing to 38 s.", "r²SCAN+U finite-difference Γ-point phonons with their ground state, 3 runs (14 atoms, 432 k-points, spin-polarised): 3.5 to 5.7 min each on 16 vCPUs (AMD EPYC), summing to 14 min.", "Together these used 4.0 vCPU-hours."]}}